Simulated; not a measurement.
{"formula": "Sc2CoNiIn4", "space_group": "Amm2", "property": "relaxed structure and formation energy", "method": {"name": "r²SCAN", "program": "dft", "known_error": "On magnetic metals in our tests, it missed measured formation enthalpies by 0.08 eV per atom and volumes by 2% on average. Its competing phases and elements may have used any of our builds. Put on one zero, their energies agreed within 0.13 meV per atom in nine of ten, but about one magnetic run in fifty ended in another state."}, "notes": ["DFT took every step of the relaxation. No distortion of lower symmetry was looked for, except any that an order of spins or orbitals brings, so the crystal may be unstable against one.", "The hull is built from a list of measured and predicted phases of these elements, in the same method. Most of those were relaxed by a learned potential and then loosely by DFT, which in a few left the potential's cell as it was.", "In our tests the cohesive energies of 22 transition metals missed by 0.4 eV per atom on average, and a compound carries its elements' errors in proportion.", "The states at the Fermi level are averaged over about 0.1 eV.", "A label such as Sc1 counts that element's sites, in the structure's order.", "Our list of phases has no other structure of this formula, so none was compared.", "r²SCAN puts the magnetic metals Cr, Fe and Co too low in energy beside many of their compounds, so one that has been made can seem unstable, most of all where that element is among its competing phases. In our tests, the formation energies of CoSb, Co₂P, Zr₂Co, HfCo₂, FeGe, FeSi and Cr₃Si lay about 0.1 to 0.2 eV per atom above measured ones, but those of Pt's alloys with Cr or Fe (CrPt₃, FePt, FePt₃ and Fe₃Pt) lay about as far below.", "r²SCAN can give a metal moments that are too large, or that the real one lacks, and can choose the wrong order."], "structure": {"cell": {"a": 7.311, "b": 4.156, "c": 10.016}, "sites": [["Sc", "2a", 0, 0, 0], ["Sc", "2b", 0.5, 0, 0.1397], ["Co", "2a", 0, 0, 0.2868], ["Ni", "2b", 0.5, 0, 0.8587], ["In", "4c", 0.2025, 0, 0.7131], ["In", "4c", 0.2995, 0, 0.43]], "relaxed_in": "r²SCAN", "before_relaxation": {"source": "a calculated one from the Open Quantum Materials Database", "space_group": "Amm2", "cell": {"a": 7.241, "b": 4.271, "c": 10.047}, "sites": [["Sc", "2a", 0, 0, 0], ["Sc", "2b", 0.5, 0, 0.1309], ["Co", "2a", 0, 0, 0.2659], ["Ni", "2b", 0.5, 0, 0.8574], ["In", "4c", 0.2041, 0, 0.7049], ["In", "4c", 0.2948, 0, 0.4204]]}}, "values": {"formation_energy_eV_per_atom": -0.338, "energy_above_hull_meV_per_atom": 75, "cohesive_energy_eV_per_atom": 3.72, "band_gap_eV": 0.0, "states_at_fermi_level_per_eV_per_atom": 0.63, "unenhanced_sommerfeld_coefficient_mJ_per_K2_per_mol_of_atoms": 1.48, "density_g_per_cm3": 7.28, "volume_Å3_per_atom": 19.02, "magnetic_order": "antiferromagnetic", "kind_of_order_is_decided_in_this_method": true, "net_moment_μB_per_formula_unit": 0.0, "dimensions_of_bonding": 3, "is_polar": true, "nearest_neighbours_Å": {"Co–In": 2.62, "Ni–In": 2.62, "Sc–Ni": 2.81, "Sc–Co": 2.87}, "neighbours": {"Sc1": "3 Co (1 at 2.87 and 2 at 2.98 Å) and 10 In (4 at 3.10, 2 at 3.23 and 4 at 3.33 Å)", "Sc2": "3 Ni (1 at 2.81 and 2 at 3.02 Å) and 10 In (4 at 3.10, 2 at 3.26 and 4 at 3.30 Å)", "Co": "6 In (2 at 2.62 and 4 at 2.66 Å) and 3 Sc (1 at 2.87 and 2 at 2.98 Å)", "Ni": "6 In (2 at 2.62 and 4 at 2.64 Å) and 3 Sc (1 at 2.81 and 2 at 3.02 Å)", "In1": "1 Ni at 2.62 Å, 2 Co at 2.66 Å, 4 In (1 at 2.92, 1 at 2.96 and 2 at 3.09 Å) and 5 Sc (2 at 3.10, 1 at 3.23 and 2 at 3.33 Å)", "In2": "1 Co at 2.62 Å, 2 Ni at 2.64 Å, 4 In (1 at 2.92, 1 at 2.93 and 2 at 3.09 Å) and 5 Sc (2 at 3.10, 1 at 3.26 and 2 at 3.30 Å)"}, "shortest_distances_of_other_pairs_Å": {"Sc–Sc": 3.91}, "lowest_mixture_of_other_formulas": [{"formula": "Sc3Ni2In4", "space_group": "P-6", "share_of_atoms": 0.5, "formation_energy_eV_per_atom": -0.542, "structure_is_from": "our own calculations"}, {"formula": "ScIn3", "space_group": "Pm-3m", "share_of_atoms": 0.306, "formation_energy_eV_per_atom": -0.396, "structure_is_from": "the Materials Project"}, {"formula": "Co", "share_of_atoms": 0.125}, {"formula": "ScNi2In7", "space_group": "I4/mmm", "share_of_atoms": 0.069, "formation_energy_eV_per_atom": -0.297, "structure_is_from": "our own calculations"}], "energy_above_that_mixture_meV_per_atom": 75, "lower_form_from_a_second_start": {"space_group": "Amm2", "cell": {"a": 8.152, "b": 3.523, "c": 10.594}, "sites": [["Sc", "2a", 0, 0, 0], ["Sc", "2b", 0.5, 0, 0.1321], ["Co", "2a", 0, 0, 0.3073], ["Ni", "2b", 0.5, 0, 0.8228], ["In", "4c", 0.2035, 0, 0.7044], ["In", "4c", 0.2996, 0, 0.4278]]}}, "notes_on_the_results": {"notes": ["Started from a learned potential's guess instead, DFT relaxes the crystal into another form, with space group Amm2 and 19.01 Å³ per atom, which is 6 meV per atom lower, and which the energy above the hull doesn't count. That form is antiferromagnetic, with moments of up to 1.22 μB within atomic spheres.", "Neighbours in that form: Sc1 has 3 Co (2 at 2.70 and 1 at 3.25 Å, the nearest two 82° apart), 8 In (4 at 3.11 and 4 at 3.25 Å) and 2 Sc at 3.52 Å. Sc2 has 3 Ni (2 at 2.68 and 1 at 3.28 Å, the nearest two 82° apart), 10 In (4 at 3.09, 4 at 3.23 and 2 at 3.53 Å) and 2 Sc at 3.52 Å. Co has 6 In (4 at 2.65 and 2 at 2.76 Å) and 3 Sc (2 at 2.70 and 1 at 3.25 Å). Ni has 6 In (4 at 2.65 and 2 at 2.72 Å) and 3 Sc (2 at 2.68 and 1 at 3.28 Å). In1 has 2 Co at 2.65 Å, 1 Ni at 2.72 Å, 3 In (1 at 3.03 and 2 at 3.05 Å) and 4 Sc (2 at 3.09 and 2 at 3.25 Å). In2 has 2 Ni at 2.65 Å, 1 Co at 2.76 Å, 4 In (1 at 3.03, 2 at 3.05 and 1 at 3.27 Å) and 4 Sc (2 at 3.11 and 2 at 3.23 Å). The shortest Co–Co distance is 3.52 Å and Ni–Ni 3.52 Å.", "The other values and the later notes are of the crystal, and not of that form.", "The formation energy is relative to hcp Sc (ferromagnetic in r²SCAN, unlike the real metal; the moments lower that metal by about 40 meV per Sc atom), ferromagnetic fcc Co (lower in r²SCAN than its usual form), ferromagnetic fcc Ni and tetragonal In."]}, "run_times": {"relaxation_and_ground_state": ["The learned potential PET-OMat, first guess at the structure, which DFT may not use (8 atoms): 16 s on 4 vCPUs (AMD EPYC).", "r²SCAN single point, 11 runs (8 atoms): from 16 s (81 k-points, spin-polarised) to 67 s (384 k-points, spin-polarised, light settings) on 4 vCPUs (AMD EPYC), summing to 6.9 min.", "r²SCAN single point, 22 runs (spin-polarised): from 21 s (16 atoms, 160 k-points, light settings) to 3.1 min (32 atoms, 160 k-points) on 16 vCPUs (AMD EPYC), summing to 18 min.", "r²SCAN relaxation, 8 runs (spin-polarised): from 12 s (8 atoms, 120 k-points, 4 steps) to 3.7 min (32 atoms, 64 k-points, 7 steps) on 16 vCPUs, summing to 9.2 min.", "r²SCAN single point with band energies (32 atoms, 160 k-points, bands at 114 k-points, spin-polarised): 6.7 min on 16 vCPUs (AMD EPYC).", "Together these used 9.4 vCPU-hours."]}}